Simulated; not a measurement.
{"formula": "LaCuOSe", "space_group": "P4/nmm", "property": "infrared spectrum", "method": {"name": "r²SCAN, from the harmonic vibrations at Γ and the Born charges", "program": "dft", "known_error": "In our tests of r²SCAN on 200 measured infrared and Raman lines of 41 crystals, half of the frequencies were within 1.6% and nine in ten within 7%, soft ones worst, but no intensity was compared with a measurement."}, "notes": ["By symmetry, the optical modes are 2A1g + 2B1g + 4Eg, seen in Raman spectra alone; and 3A2u + 3Eu, seen in infrared spectra alone.", "The lines are at their harmonic, transverse frequencies. Stability away from Γ wasn't calculated. Only some are described one by one, mostly the strongest. Intensities are areas, averaged over directions and for a mole of the formula as it's written. A relative one has the largest as 100, and is null where symmetry forbids the line. Brackets give the direction of the field that is absorbed. Only the main shares of the kinetic energy are given. A line with no motion named may still stretch bonds.", "The remaining notes are on the crystal's structure and ground state.", "r²SCAN puts Cu's and Ag's filled d levels too high, so such a compound's gap is typically 0.6 to 1.1 eV too narrow, and can close."], "values": {"infrared_active_lines": 6, "strongest_line_cm-1": 301, "its_intensity_km_per_mol": 1409, "total_intensity_km_per_mol": 2682, "highest_polar_longitudinal_frequency_cm-1": 541, "lines": [{"frequency_cm-1": 42, "symmetry": "Eg", "relative_intensity": null, "raman_active": true, "kinetic_energy": "Cu 69%, Se 30%"}, {"frequency_cm-1": 89, "symmetry": "A2u (∥ c)", "relative_intensity": 3, "raman_active": false, "kinetic_energy": "La 46%, Cu 31%, Se 21%"}, {"frequency_cm-1": 118, "symmetry": "Eu (⊥ c)", "relative_intensity": 19, "raman_active": false, "kinetic_energy": "Se 65%, Cu 30%", "motion": "stretches Cu–Se"}, {"frequency_cm-1": 140, "symmetry": "A2u (∥ c)", "relative_intensity": 7, "raman_active": false, "kinetic_energy": "Se 50%, Cu 48%", "motion": "stretches Cu–Se"}, {"frequency_cm-1": 301, "symmetry": "Eu (⊥ c)", "relative_intensity": 100, "raman_active": false, "kinetic_energy": "O 91%", "motion": "stretches La–O"}, {"frequency_cm-1": 442, "symmetry": "A2u (∥ c)", "relative_intensity": 60, "raman_active": false, "kinetic_energy": "O 92%", "motion": "stretches La–O"}], "all_absorbing_lines_cm-1": [64, 89, 118, 140, 301, 442], "their_relative_intensities": [1, 3, 19, 7, 100, 60]}, "structure": {"origin_choice": 2, "cell": {"a": 4.057, "c": 8.819}, "sites": [["La", "2c", 0.25, 0.25, 0.3597], ["Cu", "2a", 0.75, 0.25, 0], ["O", "2b", 0.75, 0.25, 0.5], ["Se", "2c", 0.25, 0.25, 0.8331]], "relaxed_in": "r²SCAN", "starting_structure": "a measured one from the Crystallography Open Database"}, "ground_state": {"method": "r²SCAN", "program": "dft", "energy_above_hull_meV_per_atom": 0, "magnetic_order": "none"}, "notes_on_the_results": {"notes": ["The Born charges, as means over directions and each element's atoms, are 4.71 for La, 0.84 for Cu, −3.29 for O and −2.26 for Se."]}, "run_times": {"this_property": ["r²SCAN DFPT Γ-point phonons, permittivity and Born charges with their ground state (8 atoms, 100 k-points, 400-point k-mesh for the field's response in a reduced basis): 2.1 min on 16 vCPUs (Intel Xeon)."]}}